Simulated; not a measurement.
{"formula": "Sr2PtAuN", "space_group": "P4/mmm", "property": "electric field gradients and quadrupole couplings", "method": {"name": "r²SCAN", "program": "dft", "known_error": "These runs use's own PAW data, which differ from the ground state's."}, "notes": ["The gradients are for atoms at rest. Vzz is the tensor's principal value of largest size. A coupling is the size of eQVzz/h, for the isotope's tabulated quadrupole moment Q (Stone, IAEA, INDC(NDS)-0833, 2021).", "Spin–orbit coupling is left out, which can move the gradients at and beside Pt and Au. In our tests it moved some heavy elements' by next to nothing, and Bi's in Bi₂Se₃ by over half."], "caution": "Some of these results are doubtful; see the notes after them.", "structure": {"cell": {"a": 5.383, "c": 3.843}, "sites": [["Sr", "2e", 0, 0.5, 0.5], ["Pt", "1a", 0, 0, 0], ["Au", "1c", 0.5, 0.5, 0], ["N", "1b", 0, 0, 0.5]], "relaxed_in": "r²SCAN", "starting_structure": "a calculated one from the Alexandria database"}, "values": {"sites": {"Sr": {"Vzz_1e21_V_per_m2": -9.83, "asymmetry": 0.1, "isotope": "87Sr", "quadrupole_coupling_size_MHz": 72.5, "highest_NQR_line_MHz": 12.1}, "Pt": {"Vzz_1e21_V_per_m2": null}, "Au": {"Vzz_1e21_V_per_m2": -9.97, "asymmetry": 0.0, "Vzz_axis": "along c", "isotope": "197Au", "quadrupole_coupling_size_MHz": 132, "highest_NQR_line_MHz": 65.9}, "N": {"Vzz_1e21_V_per_m2": 0.06, "asymmetry": 0.0, "isotope": "14N", "quadrupole_coupling_size_MHz": 0.031, "highest_NQR_line_MHz": 0.024}}}, "ground_state": {"method": "r²SCAN", "program": "dft", "energy_above_hull_meV_per_atom": 33, "magnetic_order": "none"}, "notes_on_the_results": {"notes": ["In 10²¹ V/m², Vzz comes out as −41.8 (asymmetry 0.00) at Pt. That isn't given as a value, since it's what is left of large parts that cancel, on which our codes have disagreed.", "At Au, a coarser mesh of k-points changes the gradient by 5%.", "By Löwdin's projections in the DFT code, Au's d orbitals hold 9.73 electrons, and dxy + dx²−y² − (dxz + dyz)/2 − dz² is +0.01, with z along the axis of Vzz. These counts move charge from anions to cations, so they compare only between sites with like neighbours, and to about 0.03 electron. A positive imbalance makes Vzz more positive, but uneven p orbitals, which aren't counted, often outweigh it.", "The gradient at Au is less sure than the known error says. Those of linear gold(I) were 11 to 38% too small, and those of square-planar gold(III) up to 1.9 mm/s off, most of all where the measured one is near zero.", "At Sr and N, a coarser mesh of k-points may change the gradient by up to a quarter, or by 0.04 × 10²¹ V/m² where it is small."]}, "run_times": {"this_property": ["r²SCAN single point with electric field gradients (5 atoms, 3,388 k-points): 62 s on 4 vCPUs (Intel Xeon).", "r²SCAN single point with electric field gradients on a coarser k-mesh as a check (5 atoms, 1,584 k-points): 35 s on 4 vCPUs (Intel Xeon).", "r²SCAN single point (5 atoms, 784 k-points): 13 s on 4 vCPUs (AMD EPYC).", "Together these used 7.3 vCPU-minutes."]}}